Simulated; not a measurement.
{"formula": "Sc6AlSn2", "space_group": "P-62m", "property": "optical response and colour of a metal", "method": {"name": "r²SCAN", "program": "dft", "known_error": "In our tests on 21 metals, its reflectance near 633 nm missed the measured one by 4 percentage points in the median, but by 19 to 28 in copper, TiN and AuAl₂, and in an earlier test by 38 in VN."}, "notes": ["The spectrum is that of independent particles, without local fields or spin–orbit coupling. The free electrons' damping isn't calculated, but taken as 0.1 eV. The transitions between bands are smeared by 0.1 eV, and their lifetimes, which would smooth peaks and dips, are left out.", "A reflectance is a flat surface's at normal incidence, and the colour is that of its mirror reflection in daylight. They and ε are means over polarisations. The film is free-standing and has that mean ε, and the sunlight is AM1.5G. The sphere is far smaller than the wavelength, and a value for a range is a mean over photon energy.", "These are the figures of the magnetic order that is given, and can change much with that order. The plasma energy and colour can be far off if the moments are false.", "The lowest plasmon is taken as the first energy at which ε₁ rises through zero with an ε₂ under 2, or under 5 if that zero is sharp. The strongest peak of energy loss can lie far higher. Over 8 eV ε₁ often grazes zero, so the plasmon can be many eV wide, and another zero could have counted. Its energy hasn't been tested against measurement.", "The remaining notes are on the crystal's structure and ground state.", "r²SCAN can give a metal moments that are too large, or that the real one lacks, and can choose the wrong order."], "structure": {"cell": {"a": 7.702, "c": 4.117}, "sites": [["Sc", "3f", 0.4061, 0, 0], ["Sc", "3g", 0.7527, 0, 0.5], ["Al", "1a", 0, 0, 0], ["Sn", "2d", "1/3", "2/3", 0.5]], "relaxed_in": "r²SCAN", "starting_structure": "a calculated one from the Alexandria database"}, "values": {"unscreened_plasma_energy_of_free_electrons_eV": 1.83, "least_unscreened_plasma_energy_over_polarisations_eV": 1.36, "polarisation_of_plasmon_and_onset": "along c", "lowest_plasmon_eV": 13.86, "interband_onset_eV": null, "reflectance_percent": {"450 nm": 45, "550 nm": 47, "633 nm": 55, "650 nm": 57}, "permittivity_at_633_nm": {"ε1": -2.2, "ε2": 18}, "interband_ε2": {"0.5 eV": 27, "0.75 eV": 19, "1 eV": 13, "1.25 eV": 21, "1.5 eV": 27, "2 eV": 17, "3 eV": 11, "5 eV": 6.9}, "plasmonic_quality_−ε1/ε2_at_633_nm": 0.12, "colour_CIELAB": {"L*": 75, "a*": 4, "b*": 4, "C*": 6}, "sunlight_absorbed_by_an_opaque_piece_percent": 51, "daylight_through_a_10_nm_film_percent": 31, "width_of_hyperbolic_range_eV": 0.0, "absorption_of_a_small_sphere_in_water_um2_per_um3": {"400 to 700 nm": 18, "700 to 1350 nm": 4.2}, "mean_interband_ε2_from_800_to_2500_nm": 20}, "ground_state": {"method": "r²SCAN", "program": "dft", "energy_above_hull_meV_per_atom": 35, "magnetic_order": "ferromagnetic"}, "notes_on_the_results": {"notes": ["The free electrons' plasma energy is 1.83 eV (1.4 across c and 2.5 along c). The plasmon is given for light polarised along c, where the crystal conducts best. That polarisation's ε₁ first rises through zero at 0.58 eV, but with an ε₂ of 22 that is too damped to count as a plasmon. The lowest zero that is sharp, or has little loss, is the plasmon at 13.86 eV.", "Up to 8 eV, the mean ε₂ of the transitions between bands has local peaks of 29 at 1.4 eV and 9.1 at 5.9 eV. For light polarised along c, the ε₂ of the transitions between bands is already over 1 at 0.3 eV, the lowest energy that is looked at, so no onset is given. A clear window, in which it stays under 1 just above the plasmon, is looked for only where the plasmon lies under 5 eV.", "At 633 nm, depending on the polarisation, it reflects 56% across c and 53% along c, a contrast of 3 points.", "Between 0.5 and 5 eV, a small sphere of it in water absorbs with its most prominent peak at 4.28 eV, where its cross-section for each volume is 59 μm² per μm³ and ε is −1.4 + 6.6i for the polarisation that absorbs most. The sphere's plasmon needs ε₁ near −3.5 and a small ε₂.", "From 3.09 eV to 3.57 eV, ε₁ is negative for one polarisation and positive for another, and that is the widest of several such stretches. But to count as hyperbolic it has to be larger in size than ε₂ in both, and no such range is 0.05 eV wide. Within that stretch it comes nearest at 3.43 eV, where ε is −0.82 + 7.9i across c and 0.90 + 9.4i along c."]}, "run_times": {"this_property": ["r²SCAN single point with independent-particle optics (9 atoms, 588 k-points, 143 bands, k·p interpolation between the k-points, spin-polarised): 6.7 min on 4 vCPUs (Intel Xeon)."]}}